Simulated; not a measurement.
{"formula": "WCo2Rh", "space_group": "Cmcm", "property": "magnetocrystalline anisotropy and orbital moments", "method": {"name": "r²SCAN with spin–orbit coupling, in the projected form, by second variation, summed by tetrahedra, without the spins' canting", "program": "dft", "known_error": "On 20 ferromagnetic metals in our tests, given their measured structures and orders, it had the measured easy direction for 16 and the anisotropy constant within a factor of two for 10, but another order can reverse its sign. r²SCAN has no unique form for spins that can tilt. On 60 random magnets with small cells, in the DFT code but with smearing, older PAW data and coarser k-meshes, the spin–orbit part in its multicollinear form, which we trust less, differed from the projected form's by a median of 21%, and had the other sign for 6."}, "notes": ["With so heavy an element, second variation can be a third off a self-consistent result.", "The anisotropy is for 0 K, and includes the dipolar energy. We haven't tested the orbital moments against measurements.", "The remaining notes are on the crystal's structure and ground state.", "r²SCAN puts the magnetic metals Cr, Fe and Co too low in energy beside many of their compounds, so one that has been made can seem unstable, most of all where that element is among its competing phases.", "r²SCAN can give a metal moments that are too large, or that the real one lacks, and can choose the wrong order."], "values": {"anisotropy_constant_MJ_per_m3": 2.2, "anisotropy_energy_meV_per_magnetic_atom": 0.34, "easy_axis": "b", "hard_axis": "a", "direction_is_clear_of_the_k_point_error": true, "orbital_moments_μB": {"spins along b": {"W": 0.016, "Co": 0.061, "Rh": 0.004}, "spins along c": {"W": 0.004, "Co": 0.066, "Rh": -0.004}}}, "structure": {"cell": {"a": 5.315, "b": 8.937, "c": 4.208}, "sites": [["W", "4c", 0, 0.1626, 0.25], ["Co", "8g", 0.2436, 0.9209, 0.25], ["Rh", "4c", 0, 0.6616, 0.25]], "relaxed_in": "r²SCAN", "starting_structure": "a calculated one from the Open Quantum Materials Database"}, "ground_state": {"method": "r²SCAN", "program": "dft", "energy_above_hull_meV_per_atom": 64, "magnetic_order": "antiferromagnetic"}, "notes_on_the_results": {"notes": ["In the calculated order, spins are parallel out to 3.62 Å, and opposed in half of the Co–Co pairs at 3.72 Å and in none at 4.21 Å. The real crystal's pattern can be another.", "Spin–orbit coupling is added to the collinear state by second variation. In r²SCAN the spin moments within atomic spheres are W ±0.12, Co ±1.33, Rh ±0.10 μB.", "The easiest direction is b. Spins along c cost 0.344 meV per magnetic atom more, and along a, the hardest, 0.365. The barrier between the first two is K = 2.20 MJ/m³, to within about 0.04 from the k-points and how they are summed.", "In meV per magnetic atom, the energy along c less that along b is made of +0.373 from spin–orbit coupling in second variation with smearing, −0.007 from removing the smearing and −0.022 from the dipolar fields between the atoms (without a sample's shape). Half the change in each element's spin–orbit energy is W +0.383, Co −0.020, Rh +0.001. That splits what two elements cause together equally between them, and would add up to the first part if second order were exact.", "Orbital moments are means over a site's atoms, projected on orthogonalised (Löwdin) atomic orbitals, in second variation, and positive where parallel to the atom's spin.", "The dipolar part is summed over the spin density of the run without spin–orbit coupling. It leaves out each atom's field on itself, taking an atom to be all the points that lie nearest to it. With touching spheres as the atoms, it would be −0.023 meV per magnetic atom, in place of −0.022.", "In its projected form, r²SCAN sees the spin density only along the direction that is being tested, so a tilt of the spins away from that direction has no exchange field. Symmetry lets the spins cant when they lie along some of these directions. The projected form leaves out the energy of that canting, which can exceed the whole anisotropy, and reverse its sign.", "The finest k-mesh has 1,728 points. The directions' energies are summed on it by tetrahedra, which have no smearing but converge more slowly with the k-mesh. The density, the spin and orbital moments and the elements' shares have a Gaussian smearing of 0.1 eV. The PAW data and the cutoff, of 561 eV, are the defaults of the DFT code."]}, "run_times": {"this_property": ["r²SCAN single point (16 atoms, 216 k-points, spin-polarised): 22 s on 8 vCPUs (Intel Xeon).", "NumPy and SciPy, dipolar sum over the spin density: 5 s on 8 vCPUs (Intel Xeon).", "r²SCAN single point with force-theorem magnetic anisotropy, continued from the converged state (16 atoms, 216 k-points, 1,728-point k-mesh for the non-self-consistent bands, spin-polarised): 7.4 min on 8 vCPUs (Intel Xeon).", "Together these used 63 vCPU-minutes."]}}